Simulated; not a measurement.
{"formula": "TiPd4In3", "space_group": "P4/mmm", "property": "optical response and colour of a metal", "method": {"name": "r²SCAN", "program": "dft", "known_error": "In our tests on 21 metals, its reflectance near 633 nm missed the measured one by 4 percentage points in the median, but by 19 to 28 in copper, TiN and AuAl₂, and in an earlier test by 38 in VN."}, "notes": ["The spectrum is that of independent particles, without local fields or spin–orbit coupling. The free electrons' damping isn't calculated, but taken as 0.1 eV. The transitions between bands are smeared by 0.1 eV, and their lifetimes, which would smooth peaks and dips, are left out.", "A reflectance is a flat surface's at normal incidence, and the colour is that of its mirror reflection in daylight. They and ε are means over polarisations. The film is free-standing and has that mean ε, and the sunlight is AM1.5G. The sphere is far smaller than the wavelength, and a value for a range is a mean over photon energy. The dip is the lowest clear local minimum from 390 to 750 nm, and its place is only rough.", "The lowest plasmon is taken as the first energy at which ε₁ rises through zero with an ε₂ under 2, or under 5 if that zero is sharp. The strongest peak of energy loss can lie far higher. Over 8 eV ε₁ often grazes zero, so the plasmon can be many eV wide, and another zero could have counted. Its energy hasn't been tested against measurement."], "values": {"unscreened_plasma_energy_of_free_electrons_eV": 4.42, "least_unscreened_plasma_energy_over_polarisations_eV": 3.86, "polarisation_of_plasmon_and_onset": "across c", "lowest_plasmon_eV": 12.07, "interband_onset_eV": null, "reflectance_percent": {"450 nm": 55, "550 nm": 59, "633 nm": 58, "650 nm": 57}, "permittivity_at_633_nm": {"ε1": 1.6, "ε2": 28}, "dip_in_reflectance": {"wavelength_nm": 410, "reflectance_percent": 47}, "interband_ε2": {"0.5 eV": 45, "0.75 eV": 33, "1 eV": 22, "1.25 eV": 22, "1.5 eV": 19, "2 eV": 27, "3 eV": 12, "5 eV": 8.8}, "colour_CIELAB": {"L*": 81, "a*": -2, "b*": 4, "C*": 4}, "sunlight_absorbed_by_an_opaque_piece_percent": 42, "daylight_through_a_10_nm_film_percent": 19, "width_of_hyperbolic_range_eV": 0.0, "absorption_of_a_small_sphere_in_water_um2_per_um3": {"400 to 700 nm": 15, "700 to 1350 nm": 6.1}, "mean_interband_ε2_from_800_to_2500_nm": 26}, "structure": {"cell": {"a": 4.57, "c": 6.5}, "sites": [["Ti", "1a", 0, 0, 0], ["Pd", "4i", 0, 0.5, 0.2365], ["In", "1b", 0, 0, 0.5], ["In", "1c", 0.5, 0.5, 0], ["In", "1d", 0.5, 0.5, 0.5]], "relaxed_in": "r²SCAN", "starting_structure": "a calculated one from the Alexandria database"}, "ground_state": {"method": "r²SCAN", "program": "dft", "energy_above_hull_meV_per_atom": 13, "magnetic_order": "none"}, "notes_on_the_results": {"notes": ["The free electrons' plasma energy is 4.42 eV (4.7 across c and 3.9 along c). The plasmon is given for light polarised across c, where the crystal conducts best. That polarisation's ε₁ first rises through zero at 1.37 eV, but with an ε₂ of 18 that is too damped to count as a plasmon. The lowest zero that is sharp, or has little loss, is the plasmon at 12.07 eV.", "Up to 8 eV, the mean ε₂ of the transitions between bands has a local peak of 28 at 2.0 eV. For light polarised across c, the ε₂ of the transitions between bands is already over 1 at 0.3 eV, the lowest energy that is looked at, so no onset is given. A clear window, in which it stays under 1 just above the plasmon, is looked for only where the plasmon lies under 5 eV.", "At 633 nm, by axis, ε is 5.7 + 26i across c and −6.5 + 32i along c. Depending on the polarisation, it reflects 55% across c and 65% along c, a contrast of 10 points.", "The absorption of a small sphere of it in water has no strong, clear peak between 0.5 and 5 eV, but rises to 56 μm² per μm³ by 5 eV. The sphere's plasmon needs ε₁ near −3.5 and a small ε₂.", "From 1.03 eV to 1.37 eV, ε₁ is negative for one polarisation and positive for another, and that is the widest of several such stretches. But to count as hyperbolic it has to be larger in size than ε₂ in both, and no such range is 0.05 eV wide. Within that stretch it comes nearest at 1.16 eV, where ε is −3.8 + 19i across c and 3.5 + 30i along c."]}, "run_times": {"this_property": ["r²SCAN single point with independent-particle optics (8 atoms, 490 k-points, 245-point k-mesh for the optics, 129 bands, k·p interpolation between the k-points): 72 s on 4 vCPUs (AMD EPYC)."]}}